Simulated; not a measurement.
{"formula": "PdSe2", "space_group": "Pbca", "property": "relaxed structure and ground state", "method": {"name": "rVV10", "program": "VASP 6.6.1", "in_general": "The crystal is relaxed with density functional theory in VASP, a plane-wave PAW code, using rVV10, a nonlocal van der Waals functional, with spin. DFT starts from a learned potential's guess (PET-MAD or PET-OMat) where that lies near the starting structure, and from the starting structure too where the guess goes far. A few collinear magnetic orders are tried wherever a moment survives, and the relaxation keeps the starting symmetry unless such an order lowers it. All this is at 0 K, for perfectly ordered crystals, without zero-point energy, spin–orbit coupling or a Hubbard U. VASP gives the energies, forces and stresses, and our own optimiser moves the atoms and the cell, with the stress corrected for the finite cutoff."}, "structure": {"cell": {"a": 5.979, "b": 6.071, "c": 7.403}, "sites": [["Pd", "4a", 0, 0, 0], ["Se", "8c", 0.1122, 0.1177, 0.4008]], "relaxed_in": "rVV10", "starting_structure": "a measured one from the Crystallography Open Database", "before_relaxation": {"space_group": "Pbca", "cell": {"a": 5.72, "b": 5.8, "c": 7.67}, "sites": [["Pd", "4a", 0, 0, 0], ["Se", "8c", 0.11, 0.12, 0.41]]}}, "values": {"volume_Å3_per_atom": 22.39, "density_g_per_cm3": 6.53, "formation_energy_eV_per_atom": -0.241, "band_gap_eV": 0.0, "magnetic_order": "none"}, "measured": ["Measured at an unlisted temperature: a = 5.720 Å, b = 5.800 Å and c = 7.670 Å (Naturwissenschaften 44, 229, 1957; COD 1539273). The relaxed volume is 5.6% larger. In the measured cell, the relaxed fractional coordinates put every atom within 0.08 Å of its measured place."], "notes_on_the_results": {"notes": ["Relaxed PdSe₂: space group Pbca, 12 atoms in the primitive cell, 22.39 Å³ per atom, 6.53 g/cm³", "Neighbours: Pd has 6 Se (2 at 2.53, 2 at 2.54 and 2 at 3.12 Å) [PdSe₄ square, angles 86 to 94°]. Se has 1 Se at 2.45 Å and 3 Pd (1 at 2.53, 1 at 2.54 and 1 at 3.12 Å).", "The strongest bonds, judged by their lengths, form a three-dimensional network, which would be layers without the Pd–Se bonds of 3.12 Å or more.", "Formation energy: −0.241 eV per atom, from fcc Pd (space group Fm-3m, ferromagnetic in rVV10, unlike the real metal) and trigonal Se (space group P3_121).", "Magnetism: no moments. No lower state came from starting with parallel spins.", "Band gap (rVV10): none, as the valence and conduction bands overlap, by at least 0.64 eV. The density of states at the Fermi level, averaged over about 0.1 eV, is 0.24 per eV per atom."]}, "run_times": {"this_calculation": ["VASP, rVV10 single point, 3 runs (12 atoms, light settings): from 23 s (3×3×3 k-mesh, spin-polarised) to 98 s (96 k-points, spin-polarised) on 16 vCPUs (AMD EPYC), summing to 2.9 min.", "The learned potential PET-OMat, finite-difference Hessian to precondition DFT's relaxation, 3 runs (12 atoms): 9 to 11 s each on 4 vCPUs (AMD EPYC), summing to 31 s.", "VASP, rVV10 relaxation, 3 runs (12 atoms): from 4.2 min (160 k-points, 3 steps) to 6.6 min (72 k-points, 4 steps) on 16 vCPUs, summing to 15 min.", "VASP, rVV10 single point with band energies (12 atoms, 160 k-points, bands at 384 k-points): 9.1 min on 16 vCPUs (AMD EPYC).", "Together these used 7.3 vCPU-hours."]}}